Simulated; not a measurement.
{"material": "amorphous Nb₀.₆Si₀.₄O₁.₉₇N₀.₂₂ on GaN", "family": "amorphous insulators on GaN and silicon carbide", "design": {"channel": "GaN", "host": "Nb", "guest": "Si", "share": 0.4, "nitrogen": 0.1}, "what": "one periodic stack of amorphous Nb₀.₆Si₀.₄O₁.₉₇N₀.₂₂ and GaN(0001), with two interfaces", "formula": "Ga120Nb21H18N129O76Si14", "method": "Quenched from the melt with the learned potential PET-MAD, and partly relaxed in r²SCAN with the channel's inner planes held. The barriers use this stack's line-up, HSE06 edges for the channel, and dielectric-dependent PBE0 edges for the vibrating glass. The channel is two mirrored halves, whose backs are capped with hydrogen and face each other across a gap.", "check_against_measurements": {"summary": "Barriers for holes were compared with 18 photoemission values from three groups, mostly of simple oxides on GaN. A change of insulator within one group's values was 0.63 eV off, against 1.03 eV for predicting no change, but among the metal oxides alone it was hardly better than predicting no change. Barriers for electrons failed the same check (1.6 eV off, no better than no change), and oxynitrides, the interface's own dipole and the other properties are unchecked.", "properties": {"barrier for holes": {"bar": "missed, with an error in a change of 0.63 eV, where 0.5 was allowed and predicting no change gives 1.03", "least_change_taken_as_resolved": "0.65 eV"}}, "failed": {"barrier for electrons": "an error in a change of 1.63 eV, against a bar of 0.50 and 1.60 for predicting no change"}}, "known_limit": "Against 12 measured cases on GaN and SiC, ten of this method's conduction edges were within about 0.8 eV, as often high as low. MgO's was about 3 eV too low, and that of an oxide of Al and Ti 1.5 eV too high. So a change in the barrier for electrons between insulators was no better than predicting none.", "caveats": ["By our own rule, a cell is partly crystallised if its cations' strongest Bragg peak is over half a perfect crystal's. Glassy ones have 0.15 to 0.4 of it, and some lie between.", "The hybrid's gaps of these glasses can miss those of real films by about 2 eV either way. Silica's is 9.9 eV against a measured 8.9 (Afanas'ev and Stesmans, 2000), and MgO's barriers on GaN are 2.3 eV for holes and 0.1 for electrons, against a measured 1.2 and 2.8 (Supardan and colleagues, 2019)."], "quench_ps": 13.8, "partly_crystallised": false, "strongest_bragg_peak_of_the_cations": 0.232, "barriers_ev": {"electrons": 1.174, "holes": 0.966}, "r2scan_gap_at_one_k_point_ev": 1.534, "largest_force_left_ev_angstrom": 0.681, "structure_from_learned_potential": {"lattice_angstrom": [[9.567, 5.524, 0.0], [-9.567, 5.524, 0.0], [0.0, 0.0, 46.393]], "sites_fractional": [["Ga", 0.9955, 0.4956, 0.6076], ["Ga", 0.1617, 0.8323, 0.6038], ["Ga", 0.9935, 0.9977, 0.6023], ["Ga", 0.1667, 0.3345, 0.6054], ["Ga", 0.3304, 0.675, 0.6066], ["Ga", 0.3284, 0.1634, 0.5997], ["Ga", 0.495, 0.4973, 0.6025], ["Ga", 0.6565, 0.8266, 0.6032], ["Ga", 0.5006, 0.0037, 0.6045], ["Ga", 0.664, 0.3327, 0.6027], ["Ga", 0.8267, 0.6667, 0.6047], ["Ga", 0.8255, 0.1602, 0.6075], ["N", 0.1583, 0.6625, 0.5915], ["N", 0.3313, 0.9975, 0.5898], ["N", 0.1618, 0.167, 0.5899], ["N", 0.3307, 0.5058, 0.5921], ["N", 0.4949, 0.8354, 0.5903], ["N", 0.4955, 0.3317, 0.5889], ["N", 0.661, 0.6623, 0.5892], ["N", 0.8256, 0.9953, 0.5913], ["N", 0.6678, 0.1687, 0.5903], ["N", 0.8328, 0.5013, 0.5921], ["N", 0.9945, 0.8308, 0.5904], ["N", 0.9954, 0.3279, 0.5932], ["Ga", 0.1653, 0.6653, 0.5494], ["Ga", 0.3337, 0.9989, 0.5481], ["Ga", 0.1657, 0.1674, 0.548], ["Ga", 0.3329, 0.5015, 0.5493], ["Ga", 0.4987, 0.8332, 0.5488], ["Ga", 0.5003, 0.3338, 0.5475], ["Ga", 0.6664, 0.6662, 0.548], ["Ga", 0.8318, 0.9999, 0.549], ["Ga", 0.6672, 0.1665, 0.5488], ["Ga", 0.8344, 0.5007, 0.5494], ["Ga", 0.9993, 0.8325, 0.5485], ["Ga", 0.9987, 0.3324, 0.5501], ["N", 0.0, 0.5, 0.535], ["N", 0.1667, 0.8333, 0.535], ["N", 0.0, 0.0, 0.535], ["N", 0.1667, 0.3333, 0.535], ["N", 0.3333, 0.6667, 0.535], ["N", 0.3333, 0.1667, 0.535], ["N", 0.5, 0.5, 0.535], ["N", 0.6667, 0.8333, 0.535], ["N", 0.5, 0.0, 0.535], ["N", 0.6667, 0.3333, 0.535], ["N", 0.8333, 0.6667, 0.535], ["N", 0.8333, 0.1667, 0.535], ["Ga", 0.0, 0.5, 0.4928], ["Ga", 0.1667, 0.8333, 0.4928], ["Ga", 0.0, 0.0, 0.4928], ["Ga", 0.1667, 0.3333, 0.4928], ["Ga", 0.3333, 0.6667, 0.4928], ["Ga", 0.3333, 0.1667, 0.4928], ["Ga", 0.5, 0.5, 0.4928], ["Ga", 0.6667, 0.8333, 0.4928], ["Ga", 0.5, 0.0, 0.4928], ["Ga", 0.6667, 0.3333, 0.4928], ["Ga", 0.8333, 0.6667, 0.4928], ["Ga", 0.8333, 0.1667, 0.4928], ["N", 0.1667, 0.6667, 0.479], ["N", 0.3333, 1.0, 0.479], ["N", 0.1667, 0.1667, 0.479], ["N", 0.3333, 0.5, 0.479], ["N", 0.5, 0.8333, 0.479], ["N", 0.5, 0.3333, 0.479], ["N", 0.6667, 0.6667, 0.479], ["N", 0.8333, 1.0, 0.479], ["N", 0.6667, 0.1667, 0.479], ["N", 0.8333, 0.5, 0.479], ["N", 0.0, 0.8333, 0.479], ["N", 1.0, 0.3333, 0.479], ["Ga", 0.1667, 0.6667, 0.4368], ["Ga", 0.3333, 1.0, 0.4368], ["Ga", 0.1667, 0.1667, 0.4368], ["Ga", 0.3333, 0.5, 0.4368], ["Ga", 0.5, 0.8333, 0.4368], ["Ga", 0.5, 0.3333, 0.4368], ["Ga", 0.6667, 0.6667, 0.4368], ["Ga", 0.8333, 1.0, 0.4368], ["Ga", 0.6667, 0.1667, 0.4368], ["Ga", 0.8333, 0.5, 0.4368], ["Ga", 0.0, 0.8333, 0.4368], ["Ga", 1.0, 0.3333, 0.4368], ["N", 0.0, 0.5, 0.423], ["N", 0.1667, 0.8333, 0.423], ["N", 0.0, 0.0, 0.423], ["N", 0.1667, 0.3333, 0.423], ["N", 0.3333, 0.6667, 0.423], ["N", 0.3333, 0.1667, 0.423], ["N", 0.5, 0.5, 0.423], ["N", 0.6667, 0.8333, 0.423], ["N", 0.5, 0.0, 0.423], ["N", 0.6667, 0.3333, 0.423], ["N", 0.8333, 0.6667, 0.423], ["N", 0.8333, 0.1667, 0.423], ["Ga", 0.0, 0.5, 0.3809], ["Ga", 0.1667, 0.8333, 0.3809], ["Ga", 0.0, 0.0, 0.3809], ["Ga", 0.1667, 0.3333, 0.3809], ["Ga", 0.3333, 0.6667, 0.3809], ["Ga", 0.3333, 0.1667, 0.3809], ["Ga", 0.5, 0.5, 0.3809], ["Ga", 0.6667, 0.8333, 0.3809], ["Ga", 0.5, 0.0, 0.3809], ["Ga", 0.6667, 0.3333, 0.3809], ["Ga", 0.8333, 0.6667, 0.3809], ["Ga", 0.8333, 0.1667, 0.3809], ["N", 0.1667, 0.6667, 0.3671], ["N", 0.3333, 1.0, 0.3671], ["N", 0.1667, 0.1667, 0.3671], ["N", 0.3333, 0.5, 0.3671], ["N", 0.5, 0.8333, 0.3671], ["N", 0.5, 0.3333, 0.3671], ["N", 0.6667, 0.6667, 0.3671], ["N", 0.8333, 1.0, 0.3671], ["N", 0.6667, 0.1667, 0.3671], ["N", 0.8333, 0.5, 0.3671], ["N", 0.0, 0.8333, 0.3671], ["N", 1.0, 0.3333, 0.3671], ["H", 0.3333, 1.0, 0.3451], ["H", 0.1667, 0.1667, 0.3451], ["H", 0.3333, 0.5, 0.3451], ["H", 0.5, 0.8333, 0.3451], ["H", 0.6667, 0.6667, 0.3451], ["H", 0.6667, 0.1667, 0.3451], ["H", 0.8333, 0.5, 0.3451], ["H", 0.0, 0.8333, 0.3451], ["H", 1.0, 0.3333, 0.3451], ["Ga", 0.9996, 0.5056, 0.0002], ["Ga", 0.1692, 0.8373, 0.0013], ["Ga", 0.0045, 0.0033, 0.0014], ["Ga", 0.1698, 0.3388, 0.0018], ["Ga", 0.3299, 0.6632, 0.9976], ["Ga", 0.3365, 0.1753, 0.0004], ["Ga", 0.5037, 0.5099, 0.0033], ["Ga", 0.6709, 0.8393, 0.0043], ["Ga", 0.5029, 0.9959, 0.9963], ["Ga", 0.6678, 0.342, 0.9978], ["Ga", 0.8319, 0.6717, 0.0019], ["Ga", 0.8398, 0.1698, 0.9994], ["N", 0.1679, 0.6709, 0.0134], ["N", 0.3408, 0.0065, 0.0121], ["N", 0.1709, 0.1702, 0.0152], ["N", 0.3342, 0.5038, 0.0149], ["N", 0.4963, 0.8313, 0.0132], ["N", 0.5019, 0.3384, 0.0138], ["N", 0.6695, 0.6721, 0.0166], ["N", 0.8396, 0.0059, 0.0156], ["N", 0.6675, 0.1692, 0.01], ["N", 0.8321, 0.5033, 0.0144], ["N", 0.0023, 0.8361, 0.0142], ["N", 0.0012, 0.3406, 0.014], ["Ga", 0.1671, 0.6667, 0.0556], ["Ga", 0.3355, 0.0014, 0.0552], ["Ga", 0.1676, 0.1672, 0.0566], ["Ga", 0.3331, 0.5008, 0.0564], ["Ga", 0.4981, 0.8327, 0.0555], ["Ga", 0.5006, 0.3337, 0.056], ["Ga", 0.6673, 0.6671, 0.0575], ["Ga", 0.8349, 0.0015, 0.0568], ["Ga", 0.6666, 0.1668, 0.0543], ["Ga", 0.833, 0.4998, 0.056], ["Ga", 0.0003, 0.8338, 0.0563], ["Ga", 0.9999, 0.3343, 0.0559], ["N", 0.0, 0.5, 0.0698], ["N", 0.1667, 0.8333, 0.0698], ["N", 0.0, 0.0, 0.0698], ["N", 0.1667, 0.3333, 0.0698], ["N", 0.3333, 0.6667, 0.0698], ["N", 0.3333, 0.1667, 0.0698], ["N", 0.5, 0.5, 0.0698], ["N", 0.6667, 0.8333, 0.0698], ["N", 0.5, 0.0, 0.0698], ["N", 0.6667, 0.3333, 0.0698], ["N", 0.8333, 0.6667, 0.0698], ["N", 0.8333, 0.1667, 0.0698], ["Ga", 0.0, 0.5, 0.112], ["Ga", 0.1667, 0.8333, 0.112], ["Ga", 0.0, 0.0, 0.112], ["Ga", 0.1667, 0.3333, 0.112], ["Ga", 0.3333, 0.6667, 0.112], ["Ga", 0.3333, 0.1667, 0.112], ["Ga", 0.5, 0.5, 0.112], ["Ga", 0.6667, 0.8333, 0.112], ["Ga", 0.5, 0.0, 0.112], ["Ga", 0.6667, 0.3333, 0.112], ["Ga", 0.8333, 0.6667, 0.112], ["Ga", 0.8333, 0.1667, 0.112], ["N", 0.1667, 0.6667, 0.1258], ["N", 0.3333, 1.0, 0.1258], ["N", 0.1667, 0.1667, 0.1258], ["N", 0.3333, 0.5, 0.1258], ["N", 0.5, 0.8333, 0.1258], ["N", 0.5, 0.3333, 0.1258], ["N", 0.6667, 0.6667, 0.1258], ["N", 0.8333, 1.0, 0.1258], ["N", 0.6667, 0.1667, 0.1258], ["N", 0.8333, 0.5, 0.1258], ["N", 0.0, 0.8333, 0.1258], ["N", 1.0, 0.3333, 0.1258], ["Ga", 0.1667, 0.6667, 0.1679], ["Ga", 0.3333, 1.0, 0.1679], ["Ga", 0.1667, 0.1667, 0.1679], ["Ga", 0.3333, 0.5, 0.1679], ["Ga", 0.5, 0.8333, 0.1679], ["Ga", 0.5, 0.3333, 0.1679], ["Ga", 0.6667, 0.6667, 0.1679], ["Ga", 0.8333, 1.0, 0.1679], ["Ga", 0.6667, 0.1667, 0.1679], ["Ga", 0.8333, 0.5, 0.1679], ["Ga", 0.0, 0.8333, 0.1679], ["Ga", 1.0, 0.3333, 0.1679], ["N", 0.0, 0.5, 0.1817], ["N", 0.1667, 0.8333, 0.1817], ["N", 0.0, 0.0, 0.1817], ["N", 0.1667, 0.3333, 0.1817], ["N", 0.3333, 0.6667, 0.1817], ["N", 0.3333, 0.1667, 0.1817], ["N", 0.5, 0.5, 0.1817], ["N", 0.6667, 0.8333, 0.1817], ["N", 0.5, 0.0, 0.1817], ["N", 0.6667, 0.3333, 0.1817], ["N", 0.8333, 0.6667, 0.1817], ["N", 0.8333, 0.1667, 0.1817], ["Ga", 0.0, 0.5, 0.2239], ["Ga", 0.1667, 0.8333, 0.2239], ["Ga", 0.0, 0.0, 0.2239], ["Ga", 0.1667, 0.3333, 0.2239], ["Ga", 0.3333, 0.6667, 0.2239], ["Ga", 0.3333, 0.1667, 0.2239], ["Ga", 0.5, 0.5, 0.2239], ["Ga", 0.6667, 0.8333, 0.2239], ["Ga", 0.5, 0.0, 0.2239], ["Ga", 0.6667, 0.3333, 0.2239], ["Ga", 0.8333, 0.6667, 0.2239], ["Ga", 0.8333, 0.1667, 0.2239], ["N", 0.1667, 0.6667, 0.2377], ["N", 0.3333, 1.0, 0.2377], ["N", 0.1667, 0.1667, 0.2377], ["N", 0.3333, 0.5, 0.2377], ["N", 0.5, 0.8333, 0.2377], ["N", 0.5, 0.3333, 0.2377], ["N", 0.6667, 0.6667, 0.2377], ["N", 0.8333, 1.0, 0.2377], ["N", 0.6667, 0.1667, 0.2377], ["N", 0.8333, 0.5, 0.2377], ["N", 0.0, 0.8333, 0.2377], ["N", 1.0, 0.3333, 0.2377], ["H", 0.3333, 1.0, 0.2597], ["H", 0.1667, 0.1667, 0.2597], ["H", 0.3333, 0.5, 0.2597], ["H", 0.5, 0.8333, 0.2597], ["H", 0.6667, 0.6667, 0.2597], ["H", 0.6667, 0.1667, 0.2597], ["H", 0.8333, 0.5, 0.2597], ["H", 0.0, 0.8333, 0.2597], ["H", 1.0, 0.3333, 0.2597], ["O", 0.626, 0.3193, 0.6415], ["O", 0.461, 0.9915, 0.7377], ["O", 0.5066, 0.2858, 0.9062], ["O", 0.4082, 0.7473, 0.7188], ["O", 0.9659, 0.528, 0.9615], ["O", 0.0355, 0.1702, 0.9172], ["Nb", 0.4115, 0.1672, 0.824], ["O", 0.6569, 0.1505, 0.9149], ["O", 0.5185, 0.7391, 0.9204], ["O", 0.1323, 0.2647, 0.8677], ["Nb", 0.2916, 0.3755, 0.8458], ["N", 0.2896, 0.7988, 0.7855], ["Si", 0.4164, 0.2751, 0.7218], ["O", 0.7342, 0.2629, 0.7734], ["N", 0.2768, 0.5318, 0.7607], ["Nb", 0.9447, 0.6851, 0.7682], ["Nb", 0.6367, 0.6537, 0.6653], ["O", 0.5966, 0.758, 0.64], ["Nb", 0.2277, 0.0175, 0.9372], ["Si", 0.6531, 0.3519, 0.7709], ["Si", 0.5416, 0.9582, 0.8421], ["O", 0.4684, 0.2694, 0.6872], ["O", 0.6506, 0.0414, 0.8161], ["O", 0.6781, 0.2103, 0.685], ["O", 0.0226, 0.98, 0.8035], ["O", 0.9773, 0.4655, 0.6469], ["O", 0.0147, 0.0059, 0.6421], ["O", 0.1166, 0.131, 0.7527], ["O", 0.0172, 0.5666, 0.7568], ["Nb", 0.42, 0.5904, 0.7328], ["O", 0.8847, 0.2075, 0.8803], ["O", 0.1604, 0.3134, 0.9631], ["O", 0.1131, 0.8441, 0.7504], ["O", 0.7929, 0.4204, 0.908], ["O", 0.736, 0.9864, 0.7581], ["O", 0.9058, 0.1141, 0.8123], ["Si", 0.0269, 0.1715, 0.9516], ["Nb", 0.299, 0.9477, 0.762], ["Nb", 0.2586, 0.7198, 0.821], ["O", 0.3462, 0.9039, 0.6871], ["O", 0.4457, 0.7961, 0.8339], ["O", 0.4205, 0.5681, 0.6837], ["Nb", 0.2498, 0.3913, 0.683], ["O", 0.6627, 0.3914, 0.9594], ["Si", 0.9514, 0.8342, 0.8982], ["O", 0.4974, 0.9469, 0.9563], ["O", 0.3429, 0.5467, 0.8556], ["O", 0.1682, 0.1837, 0.6905], ["Nb", 0.7837, 0.1278, 0.7854], ["Si", 0.2458, 0.784, 0.6642], ["O", 0.7635, 0.5181, 0.7714], ["Nb", 0.0789, 0.9044, 0.8333], ["O", 0.1218, 0.6691, 0.6844], ["Si", 0.4607, 0.9051, 0.7092], ["O", 0.5915, 0.6881, 0.749], ["O", 0.6085, 0.9641, 0.6918], ["Nb", 0.8428, 0.5493, 0.9387], ["Nb", 0.4783, 0.9166, 0.9167], ["O", 0.9383, 0.0109, 0.7182], ["N", 0.307, 0.0679, 0.7915], ["Nb", 0.1008, 0.4707, 0.7738], ["O", 0.698, 0.8499, 0.9655], ["O", 0.3617, 0.4382, 0.9168], ["Nb", 0.2928, 0.581, 0.9215], ["Si", 0.7201, 0.1364, 0.8824], ["Si", 0.117, 0.0743, 0.7194], ["O", 0.1007, 0.9694, 0.907], ["Nb", 0.483, 0.3983, 0.9355], ["N", 0.9847, 0.2697, 0.7706], ["O", 0.2218, 0.0764, 0.845], ["O", 0.6759, 0.5167, 0.6889], ["O", 0.1258, 0.5251, 0.8139], ["N", 0.5763, 0.3183, 0.7373], ["O", 0.3502, 0.1986, 0.9577], ["O", 0.4472, 0.0359, 0.841], ["N", 0.6012, 0.9683, 0.8765], ["O", 0.3137, 0.7576, 0.9053], ["O", 0.7872, 0.6757, 0.6432], ["Nb", 0.6713, 0.7296, 0.9365], ["O", 0.519, 0.0236, 0.6433], ["O", 0.7898, 0.1156, 0.6461], ["O", 0.2272, 0.3202, 0.8066], ["O", 0.0955, 0.9377, 0.6986], ["O", 0.6736, 0.244, 0.8672], ["O", 0.1107, 0.4313, 0.6937], ["O", 0.9855, 0.7302, 0.8054], ["O", 0.047, 0.0374, 0.9617], ["O", 0.1784, 0.8036, 0.8429], ["O", 0.6511, 0.553, 0.9191], ["O", 0.4934, 0.456, 0.6433], ["O", 0.815, 0.6835, 0.962], ["O", 0.9504, 0.699, 0.9115], ["Nb", 0.0732, 0.1664, 0.7891], ["Si", 0.0228, 0.5043, 0.68], ["N", 0.1751, 0.8655, 0.6441], ["O", 0.9464, 0.8403, 0.8631], ["O", 0.8197, 0.8434, 0.9112], ["O", 0.2042, 0.3507, 0.6447], ["O", 0.5194, 0.5447, 0.9638], ["Si", 0.6514, 0.0771, 0.6646], ["Nb", 0.1572, 0.0114, 0.6621], ["Nb", 0.6964, 0.3716, 0.7016], ["O", 0.1094, 0.4356, 0.906], ["O", 0.3347, 0.1761, 0.6412], ["O", 0.8922, 0.4592, 0.7025], ["O", 0.8813, 0.1565, 0.962], ["N", 0.3605, 0.3905, 0.7218], ["N", 0.2848, 0.6126, 0.9583], ["Nb", 0.773, 0.8659, 0.7327], ["O", 0.7078, 0.7778, 0.6963], ["O", 0.2937, 0.114, 0.7281], ["O", 0.1777, 0.8732, 0.9613], ["O", 0.3083, 0.7087, 0.6445], ["Si", 0.0411, 0.2784, 0.8935], ["Si", 0.6478, 0.2859, 0.8997], ["Si", 0.4847, 0.3075, 0.6528], ["O", 0.5538, 0.3047, 0.799], ["O", 0.8571, 0.7854, 0.7523], ["O", 0.3649, 0.0075, 0.9157], ["O", 0.4348, 0.3322, 0.8469]]}, "structure_after_r2scan": {"lattice_angstrom": [[9.567, 5.524, 0.0], [-9.567, 5.524, 0.0], [0.0, 0.0, 46.393]], "sites_fractional": [["Ga", 0.9961, 0.4914, 0.6079], ["Ga", 0.1633, 0.8285, 0.6038], ["Ga", 0.9949, 0.9944, 0.6023], ["Ga", 0.1674, 0.3308, 0.6058], ["Ga", 0.3304, 0.6696, 0.6064], ["Ga", 0.3293, 0.1608, 0.6], ["Ga", 0.4962, 0.494, 0.6031], ["Ga", 0.6569, 0.823, 0.6045], ["Ga", 0.5009, 0.0006, 0.6045], ["Ga", 0.6652, 0.3295, 0.6027], ["Ga", 0.8276, 0.6639, 0.6053], ["Ga", 0.826, 0.157, 0.6072], ["N", 0.1588, 0.6586, 0.5914], ["N", 0.3319, 0.9952, 0.5897], ["N", 0.1628, 0.1642, 0.59], ["N", 0.3318, 0.5016, 0.5921], ["N", 0.496, 0.8317, 0.5907], ["N", 0.4965, 0.3291, 0.589], ["N", 0.6615, 0.6595, 0.5897], ["N", 0.8263, 0.9915, 0.5915], ["N", 0.6683, 0.1656, 0.5901], ["N", 0.8337, 0.4987, 0.5923], ["N", 0.9955, 0.8273, 0.5905], ["N", 0.9965, 0.3248, 0.5931], ["Ga", 0.1652, 0.6648, 0.5495], ["Ga", 0.3337, 0.9986, 0.5482], ["Ga", 0.1658, 0.1671, 0.5482], ["Ga", 0.3331, 0.501, 0.5495], ["Ga", 0.4992, 0.8329, 0.5491], ["Ga", 0.5003, 0.3336, 0.5476], ["Ga", 0.6665, 0.6661, 0.5484], ["Ga", 0.8316, 0.9992, 0.5492], ["Ga", 0.6672, 0.1662, 0.5487], ["Ga", 0.8346, 0.5007, 0.5496], ["Ga", 0.9993, 0.8319, 0.5487], ["Ga", 0.999, 0.3321, 0.5502], ["N", 0.0, 0.5, 0.535], ["N", 0.1667, 0.8333, 0.535], ["N", 0.0, 0.0, 0.535], ["N", 0.1667, 0.3333, 0.535], ["N", 0.3333, 0.6667, 0.535], ["N", 0.3333, 0.1667, 0.535], ["N", 0.5, 0.5, 0.535], ["N", 0.6667, 0.8333, 0.535], ["N", 0.5, 0.0, 0.535], ["N", 0.6667, 0.3333, 0.535], ["N", 0.8333, 0.6667, 0.535], ["N", 0.8333, 0.1667, 0.535], ["Ga", 0.0, 0.5, 0.4928], ["Ga", 0.1667, 0.8333, 0.4928], ["Ga", 0.0, 0.0, 0.4928], ["Ga", 0.1667, 0.3333, 0.4928], ["Ga", 0.3333, 0.6667, 0.4928], ["Ga", 0.3333, 0.1667, 0.4928], ["Ga", 0.5, 0.5, 0.4928], ["Ga", 0.6667, 0.8333, 0.4928], ["Ga", 0.5, 0.0, 0.4928], ["Ga", 0.6667, 0.3333, 0.4928], ["Ga", 0.8333, 0.6667, 0.4928], ["Ga", 0.8333, 0.1667, 0.4928], ["N", 0.1667, 0.6667, 0.479], ["N", 0.3333, 1.0, 0.479], ["N", 0.1667, 0.1667, 0.479], ["N", 0.3333, 0.5, 0.479], ["N", 0.5, 0.8333, 0.479], ["N", 0.5, 0.3333, 0.479], ["N", 0.6667, 0.6667, 0.479], ["N", 0.8333, 1.0, 0.479], ["N", 0.6667, 0.1667, 0.479], ["N", 0.8333, 0.5, 0.479], ["N", 0.0, 0.8333, 0.479], ["N", 1.0, 0.3333, 0.479], ["Ga", 0.1667, 0.6667, 0.4368], ["Ga", 0.3333, 1.0, 0.4368], ["Ga", 0.1667, 0.1667, 0.4368], ["Ga", 0.3333, 0.5, 0.4368], ["Ga", 0.5, 0.8333, 0.4368], ["Ga", 0.5, 0.3333, 0.4368], ["Ga", 0.6667, 0.6667, 0.4368], ["Ga", 0.8333, 1.0, 0.4368], ["Ga", 0.6667, 0.1667, 0.4368], ["Ga", 0.8333, 0.5, 0.4368], ["Ga", 0.0, 0.8333, 0.4368], ["Ga", 1.0, 0.3333, 0.4368], ["N", 0.0, 0.5, 0.423], ["N", 0.1667, 0.8333, 0.423], ["N", 0.0, 0.0, 0.423], ["N", 0.1667, 0.3333, 0.423], ["N", 0.3333, 0.6667, 0.423], ["N", 0.3333, 0.1667, 0.423], ["N", 0.5, 0.5, 0.423], ["N", 0.6667, 0.8333, 0.423], ["N", 0.5, 0.0, 0.423], ["N", 0.6667, 0.3333, 0.423], ["N", 0.8333, 0.6667, 0.423], ["N", 0.8333, 0.1667, 0.423], ["Ga", 0.0, 0.5, 0.3809], ["Ga", 0.1667, 0.8333, 0.3809], ["Ga", 0.0, 0.0, 0.3809], ["Ga", 0.1667, 0.3333, 0.3809], ["Ga", 0.3333, 0.6667, 0.3809], ["Ga", 0.3333, 0.1667, 0.3809], ["Ga", 0.5, 0.5, 0.3809], ["Ga", 0.6667, 0.8333, 0.3809], ["Ga", 0.5, 0.0, 0.3809], ["Ga", 0.6667, 0.3333, 0.3809], ["Ga", 0.8333, 0.6667, 0.3809], ["Ga", 0.8333, 0.1667, 0.3809], ["N", 0.1667, 0.6667, 0.3671], ["N", 0.3333, 1.0, 0.3671], ["N", 0.1667, 0.1667, 0.3671], ["N", 0.3333, 0.5, 0.3671], ["N", 0.5, 0.8333, 0.3671], ["N", 0.5, 0.3333, 0.3671], ["N", 0.6667, 0.6667, 0.3671], ["N", 0.8333, 1.0, 0.3671], ["N", 0.6667, 0.1667, 0.3671], ["N", 0.8333, 0.5, 0.3671], ["N", 0.0, 0.8333, 0.3671], ["N", 1.0, 0.3333, 0.3671], ["H", 0.3333, 1.0, 0.3451], ["H", 0.1667, 0.1667, 0.3451], ["H", 0.3333, 0.5, 0.3451], ["H", 0.5, 0.8333, 0.3451], ["H", 0.6667, 0.6667, 0.3451], ["H", 0.6667, 0.1667, 0.3451], ["H", 0.8333, 0.5, 0.3451], ["H", 0.0, 0.8333, 0.3451], ["H", 1.0, 0.3333, 0.3451], ["Ga", 0.0011, 0.5063, 0.0007], ["Ga", 0.1718, 0.8403, 0.0013], ["Ga", 0.0062, 0.0062, 0.0006], ["Ga", 0.1717, 0.3406, 0.0018], ["Ga", 0.3326, 0.6667, 0.9986], ["Ga", 0.3384, 0.1773, 0.0005], ["Ga", 0.5057, 0.5122, 0.0034], ["Ga", 0.6733, 0.8413, 0.0039], ["Ga", 0.5069, 0.9992, 0.9964], ["Ga", 0.6695, 0.3438, 0.9981], ["Ga", 0.8338, 0.6738, 0.0021], ["Ga", 0.8424, 0.1721, 0.9991], ["N", 0.1691, 0.6729, 0.0136], ["N", 0.3439, 0.0092, 0.0122], ["N", 0.1727, 0.1719, 0.0152], ["N", 0.336, 0.5057, 0.0151], ["N", 0.5, 0.8346, 0.0134], ["N", 0.5038, 0.3408, 0.0139], ["N", 0.6715, 0.6745, 0.0166], ["N", 0.8417, 0.0081, 0.0155], ["N", 0.6707, 0.1721, 0.0103], ["N", 0.8338, 0.5055, 0.0145], ["N", 0.0047, 0.8392, 0.0139], ["N", 0.0035, 0.342, 0.0142], ["Ga", 0.1669, 0.667, 0.0558], ["Ga", 0.3359, 0.0019, 0.0552], ["Ga", 0.1675, 0.1672, 0.0564], ["Ga", 0.3331, 0.5008, 0.0565], ["Ga", 0.4988, 0.8333, 0.0556], ["Ga", 0.5007, 0.3339, 0.056], ["Ga", 0.6675, 0.6676, 0.0575], ["Ga", 0.8353, 0.0018, 0.0566], ["Ga", 0.6671, 0.1673, 0.0543], ["Ga", 0.833, 0.5001, 0.0561], ["Ga", 0.0005, 0.8344, 0.0561], ["Ga", 0.0, 0.3343, 0.0559], ["N", 0.0, 0.5, 0.0698], ["N", 0.1667, 0.8333, 0.0698], ["N", 0.0, 0.0, 0.0698], ["N", 0.1667, 0.3333, 0.0698], ["N", 0.3333, 0.6667, 0.0698], ["N", 0.3333, 0.1667, 0.0698], ["N", 0.5, 0.5, 0.0698], ["N", 0.6667, 0.8333, 0.0698], ["N", 0.5, 0.0, 0.0698], ["N", 0.6667, 0.3333, 0.0698], ["N", 0.8333, 0.6667, 0.0698], ["N", 0.8333, 0.1667, 0.0698], ["Ga", 0.0, 0.5, 0.112], ["Ga", 0.1667, 0.8333, 0.112], ["Ga", 0.0, 0.0, 0.112], ["Ga", 0.1667, 0.3333, 0.112], ["Ga", 0.3333, 0.6667, 0.112], ["Ga", 0.3333, 0.1667, 0.112], ["Ga", 0.5, 0.5, 0.112], ["Ga", 0.6667, 0.8333, 0.112], ["Ga", 0.5, 0.0, 0.112], ["Ga", 0.6667, 0.3333, 0.112], ["Ga", 0.8333, 0.6667, 0.112], ["Ga", 0.8333, 0.1667, 0.112], ["N", 0.1667, 0.6667, 0.1258], ["N", 0.3333, 1.0, 0.1258], ["N", 0.1667, 0.1667, 0.1258], ["N", 0.3333, 0.5, 0.1258], ["N", 0.5, 0.8333, 0.1258], ["N", 0.5, 0.3333, 0.1258], ["N", 0.6667, 0.6667, 0.1258], ["N", 0.8333, 1.0, 0.1258], ["N", 0.6667, 0.1667, 0.1258], ["N", 0.8333, 0.5, 0.1258], ["N", 0.0, 0.8333, 0.1258], ["N", 1.0, 0.3333, 0.1258], ["Ga", 0.1667, 0.6667, 0.1679], ["Ga", 0.3333, 1.0, 0.1679], ["Ga", 0.1667, 0.1667, 0.1679], ["Ga", 0.3333, 0.5, 0.1679], ["Ga", 0.5, 0.8333, 0.1679], ["Ga", 0.5, 0.3333, 0.1679], ["Ga", 0.6667, 0.6667, 0.1679], ["Ga", 0.8333, 1.0, 0.1679], ["Ga", 0.6667, 0.1667, 0.1679], ["Ga", 0.8333, 0.5, 0.1679], ["Ga", 0.0, 0.8333, 0.1679], ["Ga", 1.0, 0.3333, 0.1679], ["N", 0.0, 0.5, 0.1817], ["N", 0.1667, 0.8333, 0.1817], ["N", 0.0, 0.0, 0.1817], ["N", 0.1667, 0.3333, 0.1817], ["N", 0.3333, 0.6667, 0.1817], ["N", 0.3333, 0.1667, 0.1817], ["N", 0.5, 0.5, 0.1817], ["N", 0.6667, 0.8333, 0.1817], ["N", 0.5, 0.0, 0.1817], ["N", 0.6667, 0.3333, 0.1817], ["N", 0.8333, 0.6667, 0.1817], ["N", 0.8333, 0.1667, 0.1817], ["Ga", 0.0, 0.5, 0.2239], ["Ga", 0.1667, 0.8333, 0.2239], ["Ga", 0.0, 0.0, 0.2239], ["Ga", 0.1667, 0.3333, 0.2239], ["Ga", 0.3333, 0.6667, 0.2239], ["Ga", 0.3333, 0.1667, 0.2239], ["Ga", 0.5, 0.5, 0.2239], ["Ga", 0.6667, 0.8333, 0.2239], ["Ga", 0.5, 0.0, 0.2239], ["Ga", 0.6667, 0.3333, 0.2239], ["Ga", 0.8333, 0.6667, 0.2239], ["Ga", 0.8333, 0.1667, 0.2239], ["N", 0.1667, 0.6667, 0.2377], ["N", 0.3333, 1.0, 0.2377], ["N", 0.1667, 0.1667, 0.2377], ["N", 0.3333, 0.5, 0.2377], ["N", 0.5, 0.8333, 0.2377], ["N", 0.5, 0.3333, 0.2377], ["N", 0.6667, 0.6667, 0.2377], ["N", 0.8333, 1.0, 0.2377], ["N", 0.6667, 0.1667, 0.2377], ["N", 0.8333, 0.5, 0.2377], ["N", 0.0, 0.8333, 0.2377], ["N", 1.0, 0.3333, 0.2377], ["H", 0.3333, 1.0, 0.2597], ["H", 0.1667, 0.1667, 0.2597], ["H", 0.3333, 0.5, 0.2597], ["H", 0.5, 0.8333, 0.2597], ["H", 0.6667, 0.6667, 0.2597], ["H", 0.6667, 0.1667, 0.2597], ["H", 0.8333, 0.5, 0.2597], ["H", 0.0, 0.8333, 0.2597], ["H", 1.0, 0.3333, 0.2597], ["O", 0.6279, 0.3108, 0.6413], ["O", 0.4701, 0.9789, 0.7361], ["O", 0.5065, 0.2922, 0.9064], ["O", 0.4221, 0.7321, 0.7209], ["O", 0.9652, 0.5176, 0.9619], ["O", 0.0419, 0.1831, 0.9164], ["Nb", 0.4318, 0.1519, 0.8229], ["O", 0.6672, 0.1669, 0.9155], ["O", 0.5308, 0.7475, 0.9206], ["O", 0.1551, 0.3029, 0.8686], ["Nb", 0.291, 0.3625, 0.8397], ["N", 0.3314, 0.7894, 0.7859], ["Si", 0.4163, 0.2565, 0.7219], ["O", 0.6986, 0.2049, 0.7727], ["N", 0.2814, 0.5021, 0.7631], ["Nb", 0.9607, 0.66, 0.7687], ["Nb", 0.6402, 0.6463, 0.6667], ["O", 0.6031, 0.754, 0.6415], ["Nb", 0.2404, 0.0232, 0.9371], ["Si", 0.6541, 0.326, 0.7708], ["Si", 0.5869, 0.9584, 0.8423], ["O", 0.4721, 0.261, 0.6872], ["O", 0.7239, 0.0498, 0.8222], ["O", 0.6761, 0.1973, 0.6856], ["O", 0.0702, 0.9733, 0.8116], ["O", 0.9768, 0.454, 0.647], ["O", 0.0189, 0.9955, 0.6418], ["O", 0.134, 0.1182, 0.7526], ["O", 0.0423, 0.5448, 0.7572], ["Nb", 0.4242, 0.5683, 0.7345], ["O", 0.8979, 0.2339, 0.8802], ["O", 0.1646, 0.3184, 0.9631], ["O", 0.1302, 0.819, 0.7514], ["O", 0.7934, 0.4325, 0.9064], ["O", 0.7013, 0.9557, 0.75], ["O", 0.8619, 0.9673, 0.7888], ["Si", 0.0313, 0.1772, 0.951], ["Nb", 0.3174, 0.9242, 0.7623], ["Nb", 0.3083, 0.6958, 0.8201], ["O", 0.3497, 0.8807, 0.6878], ["O", 0.4984, 0.7971, 0.8348], ["O", 0.4213, 0.5521, 0.685], ["Nb", 0.2501, 0.3759, 0.6835], ["O", 0.6648, 0.3918, 0.9596], ["Si", 0.9672, 0.8317, 0.8995], ["O", 0.5135, 0.958, 0.9567], ["O", 0.3676, 0.5458, 0.8339], ["O", 0.1626, 0.1653, 0.6914], ["Nb", 0.7736, 0.0871, 0.7816], ["Si", 0.2463, 0.7687, 0.6644], ["O", 0.7895, 0.481, 0.7701], ["Nb", 0.1139, 0.8674, 0.8369], ["O", 0.1205, 0.6552, 0.6845], ["Si", 0.4698, 0.8858, 0.7087], ["O", 0.5955, 0.6549, 0.7513], ["O", 0.6114, 0.9488, 0.6894], ["Nb", 0.8454, 0.5461, 0.9397], ["Nb", 0.4966, 0.9258, 0.917], ["O", 0.943, 0.9818, 0.7228], ["N", 0.3314, 0.0555, 0.7908], ["Nb", 0.104, 0.4394, 0.7769], ["O", 0.7081, 0.8533, 0.9654], ["O", 0.3682, 0.4508, 0.9172], ["Nb", 0.3015, 0.5944, 0.9228], ["Si", 0.7324, 0.1529, 0.8831], ["Si", 0.1213, 0.0525, 0.7194], ["O", 0.1101, 0.9763, 0.9075], ["Nb", 0.4836, 0.4034, 0.9359], ["N", 0.9649, 0.2291, 0.778], ["O", 0.2619, 0.0305, 0.8496], ["O", 0.6801, 0.5059, 0.6888], ["O", 0.1335, 0.5118, 0.814], ["N", 0.5758, 0.3052, 0.7376], ["O", 0.3549, 0.2041, 0.9581], ["O", 0.4945, 0.0313, 0.8338], ["N", 0.6239, 0.981, 0.8787], ["O", 0.3295, 0.7702, 0.9055], ["O", 0.7899, 0.6692, 0.644], ["Nb", 0.6836, 0.7348, 0.9361], ["O", 0.5171, 0.0163, 0.6432], ["O", 0.7892, 0.1101, 0.6454], ["O", 0.1913, 0.2704, 0.8071], ["O", 0.0969, 0.9184, 0.6977], ["O", 0.6714, 0.2479, 0.8672], ["O", 0.1107, 0.4166, 0.6936], ["O", 0.0053, 0.7116, 0.8058], ["O", 0.0493, 0.0424, 0.9612], ["O", 0.2161, 0.7664, 0.8426], ["O", 0.6545, 0.5564, 0.9196], ["O", 0.4982, 0.4502, 0.6437], ["O", 0.8173, 0.6826, 0.9624], ["O", 0.9681, 0.7042, 0.9161], ["Nb", 0.0515, 0.1012, 0.7874], ["Si", 0.0232, 0.4903, 0.6802], ["N", 0.1816, 0.8563, 0.6443], ["O", 0.9721, 0.8126, 0.8651], ["O", 0.832, 0.8419, 0.9101], ["O", 0.2079, 0.3405, 0.6448], ["O", 0.5243, 0.5484, 0.9643], ["Si", 0.6505, 0.0675, 0.6642], ["Nb", 0.1602, 0.0003, 0.662], ["Nb", 0.6987, 0.3608, 0.7023], ["O", 0.117, 0.4529, 0.9081], ["O", 0.3373, 0.1698, 0.6414], ["O", 0.8938, 0.4441, 0.7031], ["O", 0.8857, 0.1622, 0.9617], ["N", 0.358, 0.3704, 0.7216], ["N", 0.2959, 0.6266, 0.9594], ["Nb", 0.7739, 0.8381, 0.7368], ["O", 0.7112, 0.7623, 0.6993], ["O", 0.2976, 0.0928, 0.7262], ["O", 0.187, 0.8799, 0.9616], ["O", 0.3058, 0.6911, 0.6445], ["Si", 0.0534, 0.2992, 0.8939], ["Si", 0.6485, 0.2944, 0.8994], ["Si", 0.4881, 0.3006, 0.6531], ["O", 0.5675, 0.3082, 0.7999], ["O", 0.8638, 0.7492, 0.7541], ["O", 0.3782, 0.0152, 0.9164], ["O", 0.4198, 0.3057, 0.8446]]}, "definitions": "The barrier for holes is the channel's valence edge less the insulator's, and that for electrons is the insulator's conduction edge less the channel's. By our own rule, the glass's valence edge passes over one filled level for every 20 anions, which in oxides usually puts it 0.2 to 0.7 eV under the highest, and with nitrogen can put it further. Its conduction edge passes over up to as many empty levels that are spread over fewer than ten atoms.", "run_times": ["r²SCAN and HSE06 on the channel's crystal (4 atoms): 11 s on 16 vCPUs (Intel Xeon).", "melt, quench and vibrations of the glass with PET-MAD, 6 runs (102 atoms): 2,163 to 2,194 s each on 4 vCPUs (AMD EPYC).", "r²SCAN relaxation of the glass in the DFT code, 6 runs (102 atoms): 288 to 821 s each on 16 vCPUs (Intel Xeon).", "levels of the glass in the DFT code, once with HSE06 and twice with dielectric-dependent PBE0, 6 runs (102 atoms): 334 to 805 s each on 16 vCPUs (Intel Xeon).", "melt and quench of the insulator on the channel with PET-MAD, 10 runs (288 atoms): 973 to 1,496 s each on 16 vCPUs (AMD EPYC, Intel Xeon).", "r²SCAN relaxation of the stack in the DFT code, 10 runs (378 atoms): 355 to 1,874 s each on 16 vCPUs (Intel Xeon)."]}